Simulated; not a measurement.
{"formula": "La3SbO3", "space_group": "C2/m", "property": "point defect", "of": {"defect": "N on O's site", "site": ["O", "4i", 0.3392, 0, 0.9883]}, "method": {"name": "r²SCAN supercell at one k-point, searched from several starting structures in PBEsol, relaxed in VASP, given its energies by single points in our DFT code, corrected for its size, and set against HSE06's band edges", "program": "VASP 6.6.1 for the supercells' structures, with our DFT code for their energies, our DFT code for the band edges and the permittivity, and pydefect 0.10.1 for the correction", "known_error": "Twenty-four acceptors' levels were 0.26 eV from measured ones on average, and mostly too deep; formation energies were 0.5 eV off for Schottky and Frenkel pairs, nearly all in halides, and a like calculation of neutral oxygen vacancies was 0.8 eV off. All those tests but the oxygen vacancies' had VASP's energies for the supercells, and not our DFT code's. The cells weren't relaxed again in our DFT code, which would usually change the energies only slightly."}, "notes": ["Charges from +1 to −1 were calculated, in a supercell of 70 atoms whose images lie 12.4 Å apart. There, at one mean-value k-point, away from Γ, VASP relaxed twelve defect structures with PBEsol, and then, with r²SCAN, the best at each charge that the defect held. A relaxation stops, often at its first step in the second functional, once it is predicted to gain under 4 meV more in the first or 8 meV in the second, and that gain is counted. One that runs out of steps may have up to 50 meV left. The size correction (after Kumagai and Oba) uses a static permittivity of 23 to 31 by axis. Of three sites it is on the one that is lowest at a charge of −1, by 0.02 and 0.26 eV in PBEsol. Its other charges were started only there, and on another site its levels may differ.", "Only the nearest neighbours are listed, so longer bonds may be left out."], "caution": "Some of these results are doubtful; see the notes after them.", "structure": {"cell": {"a": 13.893, "b": 4.123, "c": 12.379, "beta": 118.66}, "sites": [["La", "4i", 0.1192, 0, 0.4442], ["La", "4i", 0.1279, 0, 0.8989], ["La", "4i", 0.3462, 0, 0.7933], ["Sb", "4i", 0.377, 0, 0.317], ["O", "4i", 0.064, 0, 0.2024], ["O", "4i", 0.3104, 0, 0.589], ["O", "4i", 0.3392, 0, 0.9883]], "relaxed_in": "r²SCAN", "starting_structure": "a measured one from the Crystallography Open Database"}, "values": {"host_band_gap_eV": 1.3, "stable_charges": [0, -1], "transition_levels": [{"charges": "0/-1", "above_valence_band_eV": 0.01, "below_conduction_band_eV": 1.29, "kind": "shallow acceptor"}], "formation_energy_with_fermi_level_at_valence_band_top_eV": {"0": 0.03, "-1": 0.04}, "formation_energy_with_fermi_level_in_mid_gap_eV": -0.61, "growth_for_these_energies": {"favours_the_defect": "most", "chemical_potentials_from_elements_at_0_K_eV": {"N": -1.26, "O": -4.89}, "in_equilibrium_with": ["solid La₂O₃ from the Materials Project", "solid La₂SbO₂ from our own calculations", "solid La₂SbN (structure by analogy)"]}}, "ground_state": {"method": "r²SCAN", "program": "our DFT code", "energy_above_hull_meV_per_atom": 0, "magnetic_order": "none"}, "notes_on_the_results": {"notes": ["Aligned by the mean electrostatic potential, HSE06's valence-band top lies 0.09 eV below r²SCAN's, and its conduction-band bottom 0.21 eV above r²SCAN's, whose gap is 0.99 eV with the supercell's settings. These values leave out spin–orbit coupling, which narrows the ground state's gap by 0.03 eV. Unless it is said below, a deep level stays put while those edges move, so its depth changes by that edge's shift.", "The formation energies and levels are from single points in our DFT code with r²SCAN, at the same k-point, on the structures that VASP relaxed: the perfect cell's and the defect's at charges of +1, 0 and −1. The elements' energies are our DFT code's too, as the chemical potentials are. The structures, the spins, the orbitals that decide which states count and the band masses are VASP's. So are r²SCAN's own gap and band edges above.", "The level (0/−1) is shallow: no deeper state of its hole was found by a search that began in PBEsol, and a hydrogen-like model with a calculated band mass of 0.39 free-electron masses binds it by under 0.01 eV.", "At a charge of −1, it has 4 La at 2.37 to 2.52 Å, where O had 4 La at 2.41 to 2.59 Å.", "Much of the conduction-band bottom lies on La, whose 4f levels r²SCAN misplaces, so the defect's levels are less sure than usual.", "With the Fermi level at the valence-band top, the formation energy is 5.48 eV at a charge of +1. By these runs that charge is never stable, and in a larger cell the defect may not keep it.", "N₂ and O₂ are taken as no richer than at 1000 K and 1 bar, and all else is at 0 K. With the Fermi level less than 1.26 eV below the conduction-band bottom its energy is below zero, so it would form until it had pushed the Fermi level back.", "The remaining notes are on the crystal's structure and ground state.", "At its size, the gap in r²SCAN is typically 20 to 40% too narrow, by our tests, and can be under half the real one."]}, "run_times": {"this_property": ["Our DFT code, HSE06 single point with band energies (14 atoms, 54 k-points, bands at 4 k-points): 6.5 min on 16 vCPUs (AMD EPYC).", "Our DFT code, r²SCAN single point with band energies (14 atoms, 100 k-points, bands at 4 k-points): 23 s on 4 vCPUs (AMD EPYC).", "Our DFT code, r²SCAN DFPT Γ-point phonons, permittivity and Born charges with their ground state (14 atoms, 80 k-points, 405-point k-mesh for the density and further k-points of its own for the field's response): 3.0 min on 16 vCPUs (AMD EPYC).", "pydefect, finite-size charge corrections, 11 runs: 2 to 3 s each on 4 vCPUs, summing to 26 s.", "Our DFT code, r²SCAN single point, 4 runs (70 atoms, 1 k-point): from 41 s (charged cell) to 2.9 min (spin-polarised) on 4 vCPUs (Intel Xeon), summing to 6.4 min.", "Its runs, timed or not, include those on the perfect crystal, and any on an element, but not those behind its hull of competing phases."]}}